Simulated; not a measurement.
{"formula": "MnWO3", "space_group": "R-3", "property": "a calculation that gave no result", "of": {"calculation": "spin-polarised G₀W₀", "settings": {"start": "r²SCAN"}}, "method": {"name": "spin-polarised G₀W₀, for the crystal as relaxed in r²SCAN+U (U = 1.7 eV on Mn and 3 eV on W)", "program": "VASP 6.6.1"}, "notes": ["The remaining notes are on the crystal's structure and ground state.", "The gap in r²SCAN+U may be too narrow, but a U on Mo or W can also open a gap in a crystal that is really a metal.", "The magnetic orders were compared without spin–orbit coupling, which is strong on W, and can change which is lowest.", "r²SCAN+U can choose the wrong magnetic order, or give one to a crystal that really has none."], "caution": "The crystal's structure or ground state is in some doubt; see the notes after the results.", "structure": {"cell": {"a": 5.274, "c": 14.649}, "sites": [["Mn", "6c", 0, 0, 0.1366], ["W", "6c", 0, 0, 0.3445], ["O", "18f", 0.015, 0.3105, 0.2543]], "relaxed_in": "r²SCAN+U (U = 1.7 eV on Mn and 3 eV on W)", "starting_structure": "a calculated one from the Open Quantum Materials Database"}, "ground_state": {"method": "r²SCAN+U", "program": "our DFT code", "energy_above_hull_meV_per_atom": 140, "magnetic_order": "ferrimagnetic"}, "notes_on_the_results": {"notes": ["In VASP the d electrons didn't stay in the orbitals that they fill in the ground state.", "The remaining notes are on the crystal's structure and ground state.", "The lowest calculated mixture of competing phases rests on the fitted energy of W, with which that metal's compounds are usually off by 0.1 eV for each of its atoms, and seldom by over 0.3. Alloys and other metal-rich compounds of W are left out in r²SCAN+U, and one of them might lower the mixture.", "A U works against bonds between atoms of Mo or W, and favours moments in their place. In this crystal, atoms of Mo or W have moments, and their polyhedra share edges or faces. Not all such neighbours really bond. But if these do, their moments, their couplings and the gap may be false, and a form with shorter bonds may be more stable. An oxide may also seem much more stable than it is: of 36 with such moments, the U lowered the energy above the hull in 28, and by over 100 meV per atom in 11."]}, "run_times": {"this_calculation": ["VASP, G₀W₀@r²SCAN quasiparticle energies with ground states in r²SCAN+U and r²SCAN (10 atoms, 4 k-points, 320 bands, 100 eV screening cutoff, spin-polarised): 2.4 min on 16 vCPUs (AMD EPYC)."]}}